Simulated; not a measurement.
{"formula": "Na2LiI3", "space_group": "Immm", "property": "relaxed structure and formation energy", "method": {"name": "r²SCAN+rVV10", "program": "our DFT code"}, "notes": ["A learned potential took the relaxation's first steps, and DFT finished it. No distortion of lower symmetry was looked for, except any that an order of spins or orbitals brings, so the crystal may be unstable against one.", "The values with spin–orbit coupling rest on a further run, with no atom moved. All the others leave it out. In our tests on six compounds, our DFT code and VASP differed by 0.01 eV per atom on average in the coupling's effect on the formation energy.", "The hull is built from a list of measured and predicted phases of these elements, in the same method. Most of those were relaxed by a learned potential and then loosely by DFT, which in a few left the potential's cell as it was.", "A label such as I1 counts that element's sites, in the structure's order.", "The formation energy is relative to bcc Na, bcc Li and solid I₂.", "Our list of phases has no other structure of this formula, so none was compared.", "The gap of a halide in r²SCAN+rVV10 is typically 25 to 35% too narrow, by our tests.", "With spin–orbit coupling a gap in r²SCAN+rVV10 is usually too narrow, so it needn't be nearer the real one than the gap without."], "values": {"formation_energy_eV_per_atom": -1.427, "energy_above_hull_meV_per_atom": 10, "cohesive_energy_eV_per_atom": 2.8, "band_gap_eV": 4.6, "gap_is_direct": true, "least_direct_gap_eV": 4.6, "density_g_per_cm3": 3.91, "volume_Å3_per_atom": 30.7, "magnetic_order": "none", "formation_energy_with_spin_orbit_eV_per_atom": -1.412, "band_gap_with_spin_orbit_eV": 4.26, "least_direct_gap_with_spin_orbit_eV": 4.26, "dimensions_of_bonding": 3, "is_polar": false, "nearest_neighbours_Å": {"Li–I": 3.03, "Na–I": 3.14}, "neighbours": {"Na": "6 I (2 at 3.14, 2 at 3.15 and 2 at 3.20 Å) [NaI₆ octahedron]", "Li": "6 I (4 at 3.03 and 2 at 3.15 Å) [LiI₆ octahedron, angles 87 to 93°]", "I1": "4 Na at 3.14 Å and 2 Li at 3.15 Å", "I2": "2 Li at 3.03 Å and 4 Na (2 at 3.15 and 2 at 3.20 Å)"}, "lowest_mixture_of_other_formulas": [{"formula": "NaI", "space_group": "Fm-3m", "share_of_atoms": 0.667, "formation_energy_eV_per_atom": -1.472, "structure_is_from": "the Materials Project"}, {"formula": "LiI", "space_group": "Fm-3m", "share_of_atoms": 0.333, "formation_energy_eV_per_atom": -1.365, "structure_is_from": "the Materials Project"}], "energy_above_that_mixture_meV_per_atom": 10}, "structure": {"cell": {"a": 4.401, "b": 6.295, "c": 13.296}, "sites": [["Na", "4i", 0, 0, 0.3311], ["Li", "2a", 0, 0, 0], ["I", "2d", 0.5, 0, 0.5], ["I", "4j", 0.5, 0, 0.1569]], "relaxed_in": "r²SCAN+rVV10", "before_relaxation": {"source": "a calculated one from the Alexandria database", "space_group": "Immm", "cell": {"a": 4.45, "b": 6.413, "c": 13.552}, "sites": [["Na", "4i", 0, 0, 0.3308], ["Li", "2a", 0, 0, 0], ["I", "2d", 0.5, 0, 0.5], ["I", "4j", 0.5, 0, 0.1551]]}}, "notes_on_the_results": {"notes": ["Through its 6 I, Na shares edges with 7 Na and 5 Li, and corners with 4 Na (Na–I–Na 174 to 180°) and 2 Li. Through its 6 I, Li shares edges with 10 Na and 2 Li, and corners with 4 Na and 2 Li (Li–I–Li 180°).", "The relaxed crystal is itself among the listed phases, one from Alexandria.", "No moments survive from a start with parallel spins.", "The band gap is direct, at Γ."], "on_the_method": {"known_error": "On compounds with a large volume per atom in our tests, it missed measured formation enthalpies by 0.06 eV per atom and volumes by 1.7% on average. Its competing phases and elements may have used any of our builds. Put on one zero, their energies agreed within 0.13 meV per atom in nine of ten, but about one magnetic run in fifty ended in another state."}}, "run_times": {"relaxation_and_ground_state": ["The learned potential PET-MAD, first guess at the structure, which DFT may not use (6 atoms): 11 s on 4 vCPUs (AMD EPYC).", "Our DFT code, r²SCAN+rVV10 single point, 3 runs (6 atoms): from 6 s (48 k-points) to 10 s (192 k-points) on 4 vCPUs (Intel Xeon), summing to 24 s.", "Our DFT code, r²SCAN+rVV10 relaxation (6 atoms, 48 k-points, 4 steps): 10 s on 4 vCPUs (Intel Xeon).", "Our DFT code, r²SCAN+rVV10 single point with band energies, 2 runs (6 atoms, 48 k-points): 5 s (bands at 4 k-points) and 9 s (bands at 78 k-points) on 4 vCPUs (Intel Xeon).", "Our DFT code, r²SCAN+rVV10+SOC single point with band energies (6 atoms, 48 k-points, bands at 7 k-points): 11 s on 4 vCPUs (Intel Xeon).", "Our DFT code, r²SCAN+rVV10+SOC single point with band energies (6 atoms, 48 k-points, with a search for the band edges over many further k-points): 3 s on 16 vCPUs (AMD EPYC).", "Together these used 5.5 vCPU-minutes."]}}